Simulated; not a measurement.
{"formula": "Tl2GeS3", "space_group": "P-1", "property": "dielectric response", "method": {"name": "r²SCAN perturbation theory for the field, and r²SCAN+rVV10 finite displacements for the vibrations, at 0 K", "program": "dft", "known_error": "In our tests against measurements, in r²SCAN, electronic permittivities of main-group and closed-shell compounds were typically 4% too high (65 crystals), and static ones from 20 to 40 were 16% off (20, mostly measured at room temperature)."}, "notes": ["The indices and the reflectance, at normal incidence, hold well below the gap and above the vibrations, and the polarisability is by Clausius and Mossotti's relation. A single permittivity is a mean over directions, and the single index and the reflectance follow from the mean electronic permittivity. The principal indices are listed lowest first, and the birefringence is their spread.", "Tensors have x along a and y in the plane of a and b, and a Born tensor is that of the atom at its site's listed position, with a row for each direction of the field. An element's sites are numbered in the structure's order.", "The listed frequencies are harmonic, at Γ and transverse, with each degenerate set given once. Stability away from Γ wasn't calculated.", "The values leave out spin–orbit coupling.", "The remaining notes are on the crystal's structure and ground state.", "The gap in r²SCAN+rVV10 is typically 20 to 30% too narrow, by our tests."], "caution": "The crystal's structure or ground state is in some doubt; see the notes after the results.", "values": {"static_permittivity": 20.2, "electronic_permittivity": 6.85, "ionic_permittivity": 13.4, "refractive_index": 2.62, "principal_refractive_indices": [2.514, 2.558, 2.774], "birefringence": 0.26, "reflectance_below_the_gap": 0.2, "electronic_polarisability_Å3_per_formula_unit": 25.0, "static_permittivity_tensor": [[20.9, 1.6, 1.3], [1.6, 16.4, -4.4], [1.3, -4.4, 23.4]], "electronic_permittivity_tensor": [[6.4, -0.07, -0.11], [-0.07, 6.6, -0.39], [-0.11, -0.39, 7.55]], "born_charges_e": [{"site": "Tl1", "mean": 2.02, "tensor": [[2.11, 0.02, 0.08], [0.09, 1.82, -0.05], [0.04, -0.04, 2.14]]}, {"site": "Tl2", "mean": 2.03, "tensor": [[2.02, 0, 0.02], [0, 1.69, -0.41], [0.06, -0.45, 2.39]]}, {"site": "Ge", "mean": 2.69, "tensor": [[1.51, 0.28, -0.05], [0.08, 3.02, -0.27], [-0.15, -0.37, 3.54]]}, {"site": "S1", "mean": -1.91, "tensor": [[-1.59, -0.07, -0.01], [0.11, -1.56, 0.62], [0, 0.57, -2.58]]}, {"site": "S2", "mean": -2.43, "tensor": [[-2.15, 0, -0.12], [-0.01, -2.49, 0.25], [-0.11, -0.03, -2.65]]}, {"site": "S3", "mean": -2.41, "tensor": [[-1.9, -0.23, 0.09], [-0.27, -2.48, -0.14], [0.16, 0.31, -2.84]]}], "infrared_active_frequencies_cm-1": [34, 38, 44, 54, 68, 81, 105, 113, 154, 181, 198, 321, 367, 382, 417], "permittivity_that_each_adds": [0.01, 1.88, 0.27, 4.15, 1.98, 1.82, 0.14, 0.39, 0.68, 1.01, 0.33, 0.26, 0.1, 0.16, 0.2], "other_optical_frequencies_cm-1": [31, 33, 38, 40, 45, 50, 67, 91, 97, 143, 151, 160, 167, 214, 299, 370, 408, 419], "highest_polar_longitudinal_frequency_cm-1": 438}, "structure": {"cell": {"a": 6.699, "b": 6.655, "c": 8.385, "alpha": 90.83, "beta": 68.78, "gamma": 67.44}, "sites": [["Tl", "2i", 0.1131, 0.059, 0.1714], ["Tl", "2i", 0.2548, 0.3127, 0.6126], ["Ge", "2i", 0.4307, 0.4527, 0.1862], ["S", "2i", 0.2375, 0.5284, 0.0046], ["S", "2i", 0.2454, 0.7114, 0.4142], ["S", "2i", 0.4907, 0.8842, 0.7663]], "relaxed_in": "r²SCAN+rVV10", "starting_structure": "a calculated one from the Materials Project"}, "ground_state": {"method": "r²SCAN+rVV10", "program": "dft", "energy_above_hull_meV_per_atom": 0, "magnetic_order": "none"}, "notes_on_the_results": {"notes": ["Of the 13.4 that the ions add to the mean permittivity, 4.15 comes from the vibration at 54 cm⁻¹ (kinetic energy 41% S, 30% Ge and 29% Tl), 1.98 from that at 68 cm⁻¹ (39% S, 36% Tl and 25% Ge) and 1.88 from that at 38 cm⁻¹ (82% Tl). The polar vibrations' mean frequency, weighted by what each adds and taken over inverse squares, is 60 cm⁻¹.", "The lowest optical vibration's kinetic energy is 94% Tl, and the highest one's 65% S and 35% Ge.", "The structure's symmetry forbids piezoelectricity.", "The remaining notes are on the crystal's structure and ground state.", "Learned potentials relaxed some other structures of this formula and put them higher, and DFT didn't calculate them, so one may still be lower."]}, "run_times": {"this_property": ["r²SCAN+rVV10 finite-difference Γ-point phonons with their ground state (12 atoms, 48 k-points): 5.8 min on 16 vCPUs (AMD EPYC).", "r²SCAN DFPT permittivity and Born charges with their ground state (12 atoms, 48 k-points, further k-points of its own for the field's response): 64 s on 16 vCPUs (Intel Xeon 6975P-C).", "Together these used 1.8 vCPU-hours."]}}